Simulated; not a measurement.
{"formula": "NbCu2", "space_group": "P6/mmm", "property": "electron–phonon coupling and superconductivity", "method": {"name": "Harmonic phonons and their coupling to the electrons by linear response in r²SCAN, without spin–orbit coupling, and then the isotropic Eliashberg equations, with an assumed μ* of 0.13, the conventional value (arXiv:cond-mat/9604124), which we take at the phonons' root mean square energy", "program": "dft", "known_error": "In our tests on 39 superconductors it gave 0.3 to 5.5 times the measured transition temperature, and typically 1.3 times, on 20 its λ was typically 1.5 times the value inferred from experiment, and a few metals that hardly superconduct, or don't, got transitions of up to 12 K."}, "notes": ["The mesh of phonons stands for a supercell 13 Å wide. The electrons' smearing of 0.4 eV, with which the phonons were calculated, can hide a weak charge-density wave. For the sums over the Fermi surface, the phonons and their coupling were interpolated onto a much denser mesh.", "A transition temperature of zero means that none was found down to 0.1 K."], "caution": "Some of these results are doubtful; see the notes after them.", "values": {"electron_phonon_coupling_lambda": 0.19, "lambda_by_the_element_that_moves": {"Nb": 0.08, "Cu": 0.1}, "three_lowest_branches_share_of_lambda_percent": 39, "most_strongly_coupled_share_of_the_zone_that_gives_half_of_lambda_percent": 30, "superconducting_temperature_K": 0.0, "superconducting_temperature_at_other_mu_star_K": {"0.10": 0, "0.16": 0}, "superconducting_temperature_anisotropic_K": 0.0, "sommerfeld_coefficient_with_phonon_enhancement_mJ_per_K2_per_mol_of_formula_units": 2.1, "states_of_both_spins_at_fermi_level_per_eV_per_atom": 0.25, "plasma_energy_eV": 4.8, "root_mean_square_fermi_speed_1e6_m_per_s": 0.69, "coupling_weighted_logarithmic_mean_phonon_energy_meV": 20, "coupling_weighted_root_mean_square_phonon_energy_meV": 22, "lambda_times_mean_square_phonon_energy_meV2": 90, "phonon_energy_below_which_half_of_lambda_lies_meV": 21, "highest_phonon_energy_meV": 37}, "structure": {"cell": {"a": 4.261, "c": 2.576}, "sites": [["Nb", "1a", 0, 0, 0], ["Cu", "2d", "1/3", "2/3", 0.5]], "relaxed_in": "r²SCAN", "starting_structure": "a calculated one, made by putting other elements into a structure from the Materials Project or the Crystallography Open Database and relaxing it with the learned potential PET-OMat"}, "ground_state": {"method": "r²SCAN", "program": "dft", "energy_above_hull_meV_per_atom": 0, "magnetic_order": "none"}, "notes_on_the_results": {"notes": ["With an eighth of the points on the mesh for the Fermi surface, λ comes out 2% higher. The full mesh's density of states is within 3% of the converged one. The phonons' own mesh wasn't refined. The phonons were calculated directly at none of the wavevectors that would double the primitive cell, so an instability there could be missed."]}, "run_times": {"this_property": ["r²SCAN single point (3 atoms, 243 k-points): 6 s on 4 vCPUs (Intel Xeon).", "r²SCAN relaxation (3 atoms, 1,134 k-points, 6 steps): 16 s on 4 vCPUs (Intel Xeon).", "r²SCAN relaxation (3 atoms, 6,656 k-points, 6 steps): 11 s on 16 vCPUs (Intel Xeon).", "r²SCAN DFPT electron–phonon coupling with its ground state, Boltzmann resistivity and Eliashberg equations (3 atoms, 1,215 k-points, 45-point q-mesh, 23,040-point fine k- and q-mesh): 7.2 min on 16 vCPUs (Intel Xeon).", "Together these used 2.0 vCPU-hours."]}}